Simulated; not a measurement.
{"formula": "Sc4SnGeN", "space_group": "Cmcm", "property": "magnetic moments under pressure", "method": {"name": "r²SCAN, from cells of slightly less and more volume with the shape and atoms relaxed, at 0 K", "program": "dft", "known_error": "In our tests of r²SCAN on three strongly magnetic metals, the net moment's fall with pressure was within 12% of the measured one in two of them, but three times too small in YFe₂, and in 29 crystals whose d ln m/d ln V was 1 or more, another meta-GGA found no magnetic order in half, and typically differed by a factor of two in the rest."}, "notes": ["The values leave out spin–orbit coupling."], "caution": "The crystal's structure or ground state is in some doubt; see the notes after the results.", "structure": {"cell": {"a": 6.085, "b": 14.637, "c": 6.089}, "sites": [["Sc", "4c", 0, 0.0869, 0.25], ["Sc", "4c", 0, 0.4051, 0.25], ["Sc", "8d", 0.25, 0.25, 0], ["Sn", "4c", 0, 0.6035, 0.25], ["Ge", "4c", 0, 0.8886, 0.25], ["N", "4c", 0, 0.2472, 0.25]], "relaxed_in": "r²SCAN", "starting_structure": "a calculated one from the Alexandria database"}, "values": {"log_moment_slope_with_log_volume": 0.9, "hydrostatic_bulk_modulus_GPa": 95.5}, "ground_state": {"method": "r²SCAN", "program": "dft", "energy_above_hull_meV_per_atom": 51, "magnetic_order": "ferromagnetic", "kind_of_order_is_decided_in_this_method": false}, "notes_on_the_results": {"notes": ["With 2% less and more volume (steps of 0.02 in ln V), and the shape and atoms relaxed, in the same magnetic order, the pressure changes by +2.00 and −1.82 GPa, which is a bulk modulus of 95.5 GPa. Each 1% of volume changes a by 0.32%, b by 0.35% and c by 0.33%.", "The integral of the spin density's size, which is 0.12 μB per atom, changes by −1.84% when squeezed and by +1.75% when stretched, so d ln m/d ln V is 0.90. The net moment changes by −0.009 and +0.008 μB per formula unit.", "The remaining notes are on the crystal's structure and ground state.", "The magnetic order is undecided, since the lowest states are too close to rank with confidence. DFT often gives a metal weak moments that the real one lacks, so this one's may not be real."]}, "run_times": {"this_property": ["r²SCAN relaxation in a fixed cell, 6 runs (14 atoms, 320 k-points, spin-polarised): from 32 s (2 steps) to 1.7 min (4 steps) on 16 vCPUs, summing to 6.7 min."]}}